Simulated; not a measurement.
{"formula": "Ba3Au2", "space_group": "R-3c", "property": "relaxed structure and formation energy", "method": {"name": "r²SCAN", "program": "dft", "known_error": "On alloys and other crystals with few anions or none in our tests, it missed measured formation enthalpies by 0.05 eV per atom and volumes by 1.5% on average. Its competing phases and elements may have used any of our builds. Put on one zero, their energies agreed within 0.13 meV per atom in nine of ten, but about one magnetic run in fifty ended in another state."}, "notes": ["A learned potential took the relaxation's first steps, and DFT finished it. No distortion of lower symmetry was looked for, except any that an order of spins or orbitals brings, so the crystal may be unstable against one.", "The values with spin–orbit coupling rest on a further run, with no atom moved. All the others leave it out.", "The hull is built from a list of measured and predicted phases of these elements, in the same method. Most of those were relaxed by a learned potential and then loosely by DFT, which in a few left the potential's cell as it was.", "In our tests the cohesive energies of 22 transition metals missed by 0.4 eV per atom on average, and a compound carries its elements' errors in proportion.", "The states at the Fermi level are averaged over about 0.1 eV.", "The formation energy is relative to bcc Ba and fcc Au."], "values": {"formation_energy_eV_per_atom": -0.649, "energy_above_hull_meV_per_atom": 8, "cohesive_energy_eV_per_atom": 3.24, "band_gap_eV": 0.0, "states_at_fermi_level_per_eV_per_atom": 0.64, "unenhanced_sommerfeld_coefficient_mJ_per_K2_per_mol_of_atoms": 1.51, "density_g_per_cm3": 6.05, "volume_Å3_per_atom": 44.23, "magnetic_order": "none", "formation_energy_with_spin_orbit_eV_per_atom": -0.64, "band_gap_with_spin_orbit_eV": 0.0, "states_at_fermi_level_with_spin_orbit_per_eV_per_atom": 0.69, "dimensions_of_bonding": 3, "is_polar": false, "nearest_neighbours_Å": {"Ba–Au": 3.31}, "neighbours": {"Ba": "4 Au (2 at 3.31 and 2 at 3.32 Å)", "Au": "6 Ba (3 at 3.31 and 3 at 3.32 Å) [octahedron, angles 87 to 93°]"}, "lowest_mixture_of_other_formulas": [{"formula": "Ba5Au4", "space_group": "P2_1/c", "share_of_atoms": 0.6, "formation_energy_eV_per_atom": -0.713, "structure_is_by_analogy": true}, {"formula": "Ba2Au", "space_group": "Fd-3m", "share_of_atoms": 0.4, "formation_energy_eV_per_atom": -0.562, "structure_is_from": "Alexandria"}], "energy_above_that_mixture_meV_per_atom": 3}, "structure": {"cell": {"a": 8.177, "c": 22.913}, "sites": [["Ba", "18e", 0.3217, 0, 0.25], ["Au", "12c", 0, 0, 0.1618]], "relaxed_in": "r²SCAN", "before_relaxation": {"source": "a calculated one from the Alexandria database", "space_group": "R-3c", "cell": {"a": 8.255, "c": 23.036}, "sites": [["Ba", "18e", 0.3224, 0, 0.25], ["Au", "12c", 0, 0, 0.1619]]}}, "notes_on_the_results": {"notes": ["The crystal lies 8 meV per atom above another structure of this formula, one from the Materials Project in space group R-3. That structure has a formation energy of −0.657 eV per atom and 38.3 Å³ per atom, and is listed with 15 atoms in its primitive cell. On its own mesh of k-points, that structure's gap is zero in r²SCAN. The Materials Project or the COD lists a sample in that space group.", "No lower state came from starting with parallel or opposed spins."]}, "run_times": {"relaxation_and_ground_state": ["The learned potential PET-MAD, first guess at the structure, which DFT may not use (10 atoms): 10 s on 4 vCPUs (AMD EPYC).", "r²SCAN single point, 7 runs (10 atoms): from 11 s (98 k-points, light settings) to 37 s (108 k-points, spin-polarised, light settings) on 4 vCPUs (AMD EPYC), summing to 2.3 min.", "r²SCAN single point, 4 runs (spin-polarised, light settings): from 17 s (10 atoms, 108 k-points) to 36 s (20 atoms, 54 k-points) on 16 vCPUs (AMD EPYC), summing to 93 s.", "r²SCAN relaxation, 2 runs (10 atoms): 12 s (108 k-points, 5 steps) and 14 s (6×6×6 k-mesh, 4 steps) on 16 vCPUs (AMD EPYC).", "r²SCAN single point with band energies (10 atoms, 100 k-points, bands at 65 k-points): 13 s on 16 vCPUs (AMD EPYC).", "r²SCAN single point with density of states (10 atoms, 50 k-points, 400-point k-mesh for the density of states): 11 s on 16 vCPUs (AMD EPYC).", "r²SCAN+SOC single point with density of states (10 atoms, 50 k-points, 400-point k-mesh for the density of states): 39 s on 16 vCPUs (AMD EPYC).", "Together these used 58 vCPU-minutes."]}}